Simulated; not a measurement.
{"formula": "Cs3PO4", "space_group": "Pnma", "property": "band gap under pressure", "method": {"name": "r²SCAN, from cells of slightly less and more volume with the shape and atoms relaxed, at 0 K", "program": "dft", "known_error": "In our tests of r²SCAN on nine mostly stiff crystals without moments, the gap's dE/d ln V was on average 1.0 eV from the measured one and its dE/dP 7 meV per GPa, though a soft crystal's error per GPa can be many times that."}, "notes": ["The remaining notes are on the crystal's structure and ground state.", "The gap in r²SCAN is typically 20 to 30% too narrow, by our tests."], "values": {"gap_slope_with_pressure_meV_per_GPa": 147, "gap_slope_with_log_volume_eV": -4.59, "least_direct_gap_slope_with_log_volume_eV": -4.59, "hydrostatic_bulk_modulus_GPa": 31.2}, "structure": {"cell": {"a": 12.239, "b": 8.933, "c": 6.478}, "sites": [["Cs", "4c", 0.0762, 0.25, 0.1404], ["Cs", "8d", 0.1452, 0.0081, 0.6824], ["P", "4c", 0.3877, 0.25, 0.7737], ["O", "4c", 0.2781, 0.25, 0.8956], ["O", "4c", 0.4837, 0.25, 0.9319], ["O", "8d", 0.1053, 0.6069, 0.1382]], "relaxed_in": "r²SCAN", "starting_structure": "a calculated one from the Materials Project"}, "ground_state": {"method": "r²SCAN", "program": "dft", "energy_above_hull_meV_per_atom": 0, "band_gap_eV": 4.26, "magnetic_order": "none"}, "notes_on_the_results": {"notes": ["With 2% less and more volume (steps of 0.02 in ln V), and the shape and atoms relaxed, the pressure changes by +0.67 and −0.58 GPa, which is a bulk modulus of 31.2 GPa. Each 1% of volume changes a by 0.22%, b by 0.37% and c by 0.42%.", "The r²SCAN gap changes by +91 meV when squeezed and by −93 meV when stretched, so dE/d ln V is −4.59 eV and dE/dP is 147.0 meV per GPa.", "The gap stays direct, so the least direct gap has nearly the same slope."]}, "run_times": {"this_property": ["r²SCAN relaxation in a fixed cell, 8 runs (32 atoms, 60 k-points): from 21 s (2 steps) to 36 s (4 steps) on 16 vCPUs (AMD EPYC), summing to 3.9 min.", "r²SCAN single point with band energies, 3 runs (32 atoms, 18 k-points, bands at 33 k-points): 17 to 18 s each on 16 vCPUs (AMD EPYC), summing to 52 s.", "Together these used 76 vCPU-minutes."]}}